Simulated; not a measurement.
{"formula": "C9H10Cl2N2", "space_group": "P-1", "property": "spin–orbit splittings at the band edges", "method": {"name": "r²SCAN with spin–orbit coupling", "program": "dft", "known_error": "In our tests on 11 semiconductors with no atom heavier than tellurium, r²SCAN's split-off energies were typically 5% under the measured ones (in Carrier and Wei, arXiv:cond-mat/0403409), while its gaps are usually too narrow, and its spin splittings have had only one test against measurement (Sakano et al., arXiv:1205.3005)."}, "notes": ["The bands, and so the gap, were made self-consistent with spin–orbit coupling, with no atom moved.", "The crystal has an inversion, which with time reversal keeps every level twofold, so no band's spins are split.", "Coordinates of k are in the reciprocal axes of the conventional cell.", "The remaining notes are on the crystal's structure and ground state.", "In a crystal of molecules, the gap in r²SCAN+rVV10 was typically 35 to 45% narrower than by G₀W₀ in our tests."], "structure": {"cell": {"a": 7.951, "b": 8.223, "c": 8.37, "alpha": 74.52, "beta": 78.67, "gamma": 61.43}, "sites": [["C", "2i", 0.0257, 0.2221, 0.3371], ["C", "2i", 0.0769, 0.902, 0.2376], ["C", "2i", 0.0601, 0.2576, 0.8588], ["C", "2i", 0.096, 0.7428, 0.1878], ["C", "2i", 0.1066, 0.9388, 0.7618], ["C", "2i", 0.1296, 0.7793, 0.7101], ["C", "2i", 0.2081, 0.0653, 0.3351], ["C", "2i", 0.2334, 0.908, 0.2865], ["C", "2i", 0.2363, 0.0975, 0.8586], ["H", "2i", -0.0076, 0.6557, 0.6215], ["H", "2i", 0.049, 0.3775, 0.8983], ["H", "2i", 0.235, 0.6201, 0.1858], ["H", "2i", 0.3265, 0.0712, 0.3745], ["H", "2i", 0.3145, 0.5271, 0.6371], ["H", "2i", 0.3733, 0.7865, 0.2858], ["H", "2i", 0.3632, 0.0865, 0.899], ["H", "2i", 0.3532, 0.5335, 0.8249], ["H", "2i", 0.388, 0.8278, 0.8334], ["H", "2i", 0.4289, 0.6505, 0.6439], ["N", "2i", 0.2552, 0.9466, 0.8125], ["N", "2i", 0.3161, 0.6176, 0.705], ["Cl", "2i", 0.3375, 0.3432, 0.5027], ["Cl", "2i", 0.3774, 0.3402, 0.0351]], "relaxed_in": "r²SCAN+rVV10", "starting_structure": "a measured one from the Crystallography Open Database"}, "values": {"r²SCAN_gap_without_the_coupling_eV": 2.49, "r²SCAN_gap_with_the_coupling_eV": 2.49, "valence_top_at": "zone-boundary point k = (0, 0, 0.5)", "conduction_bottom_at": "zone-boundary point k = (0, 0, 0.5)", "valence_spin_splitting_meV": 0, "valence_spin_splitting_coefficient_α_eV_Å": 0, "conduction_spin_splitting_meV": 0, "conduction_spin_splitting_coefficient_α_eV_Å": 0}, "ground_state": {"method": "r²SCAN+rVV10", "program": "dft", "energy_above_hull_meV_per_atom": 193, "magnetic_order": "none"}, "notes_on_the_results": {"notes": ["Without the coupling, neither edge is a threefold level that lies clear of the other bands, so no split-off energy is given.", "The remaining notes are on the crystal's structure and ground state.", "Its volume ends 6% smaller than in the measured structure from which it began. The calculation leaves out thermal and zero-point expansion."]}, "run_times": {"this_property": ["r²SCAN single point, 2 runs (46 atoms): 7 s (3×3×3 k-mesh) and 19 s (100 k-points) on 16 vCPUs.", "r²SCAN single point with band energies, 2 runs (46 atoms, 3×3×3 k-mesh): 9 s (bands at 22 k-points) and 22 s (bands at 106 k-points) on 16 vCPUs (AMD EPYC).", "r²SCAN+SOC single point with band energies (46 atoms, 3×3×3 k-mesh, with a search for the band edges over many further k-points): 61 s on 16 vCPUs (AMD EPYC).", "Together these used 31 vCPU-minutes."]}}